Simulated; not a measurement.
{"formula": "TiSi", "space_group": "Pnma", "property": "dilute substitutional solute", "of": {"solute": "Mg"}, "method": {"name": "r²SCAN supercell, relaxed in a fixed cell and corrected for its strain", "program": "dft", "known_error": "In pure non-magnetic metals, plain r²SCAN missed 22 measured heats of solution by 0.13 eV on average and up to 0.5, 32 changes of volume by 0.6 Å³ and up to 3.8, with transition metals' the worst, and 18 bindings with a vacancy by 0.07 eV and up to 0.2, and all three heats at saturation were 0.3 to 0.7 eV too high; no compound was checked."}, "notes": ["One atom of Mg took the place of one of Ti or Si in a supercell of 64 atoms that repeats every 10.0 Å, and the atoms were relaxed in the fixed cell. Each of two unlike sites was calculated.", "No site between the atoms was calculated. Each relaxation kept its starting symmetry, so a lower form with less would have been missed. Zero-point motion and the entropy of vibrations are left out."], "values": {"replaces": "Ti", "heat_of_solution_from_its_element_eV": 0.88, "chemical_potential_of_the_replaced_atom_for_that_heat_from_its_element_eV": -1.54, "heat_of_solution_at_saturation_eV": 1.16, "change_of_volume_Å3_per_solute_atom": 4.8}, "structure": {"cell": {"a": 6.508, "b": 3.631, "c": 4.99}, "sites": [["Ti", "4c", 0.1759, 0.25, 0.1284], ["Si", "4c", 0.044, 0.25, 0.6448]], "relaxed_in": "r²SCAN", "starting_structure": "a calculated one from the Materials Project"}, "ground_state": {"method": "r²SCAN", "program": "dft", "energy_above_hull_meV_per_atom": 0, "magnetic_order": "none"}, "notes_on_the_results": {"notes": ["Its heat of solution on Ti is 0.88 eV, counted from hcp Mg (space group P6_3/mmc). That is for the growth of the host that favours the solute most, with a chemical potential, counted from the element at 0 K, of −1.54 eV for Ti, in equilibrium with solid TiSi₂ from the Materials Project. It would be 2.14 eV on Si, in the growth that favours each. At saturation the heat on Ti is 1.16 eV, with chemical potentials, counted from the elements at 0 K, of −0.28 eV for Mg and −1.54 eV for Ti, in equilibrium with solid TiSi₂ from the Materials Project and solid Mg₂Si from the Materials Project. The higher that is, the less dissolves.", "Relaxing moves the nearest atoms: 7 Si by 0.04 Å outwards on average. By the cell's stress and the host's bulk modulus, each atom of Mg would swell the crystal by 4.8 Å³, or 33% of a mean atom's volume. No moment was put on the solute."]}, "run_times": {"this_property": ["Choice of a supercell: 2 s on 16 vCPUs (Intel Xeon).", "r²SCAN single point, 3 runs (8 atoms, 1,152 k-points): 18 to 19 s each on 4 vCPUs (AMD EPYC), summing to 55 s.", "r²SCAN single point, 4 runs (64 atoms): from 50 s (3×3×3 k-mesh, spin-polarised) to 2.8 min (144 k-points) on 16 vCPUs (AMD EPYC), summing to 7.7 min.", "r²SCAN relaxation in a fixed cell, 4 runs (64 atoms, 3×3×3 k-mesh): from 36 s (4 steps) to 65 s (5 steps) on 16 vCPUs (AMD EPYC), summing to 3.2 min.", "Together these used 3.0 vCPU-hours.", "Its runs, timed or not, include those on the perfect crystal, but not any shared ones behind its elements' energies and its competing phases."]}}